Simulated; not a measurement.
{"formula": "Ga2V2O7", "space_group": "C2/c", "property": "infrared spectrum", "method": {"name": "r²SCAN+U (U = 1 eV on V), from the harmonic vibrations at Γ and the Born charges, with those charges from Berry phases, and with the electronic permittivity in HSE06", "program": "dft", "known_error": "In our tests of r²SCAN on 200 measured infrared and Raman lines of 41 crystals, half of the frequencies were within 1.6% and nine in ten within 7%, soft ones worst, but no intensity was compared with a measurement; none of those tests was on a magnet."}, "notes": ["In our tests HSE06's electronic permittivity was 5% below the measured one in MnO, and 7 to 25% below PBEsol+U's in four oxides.", "By symmetry, the optical modes are 16Ag + 17Bg, seen in Raman spectra alone; and 15Au + 15Bu, seen in infrared spectra alone.", "Only a few kinds of bond are examined in naming a mode's motion, so it may also stretch others.", "The lines are at their harmonic, transverse frequencies. Stability away from Γ wasn't calculated. Intensities are areas, averaged over directions and for a mole of the formula as it's written. A relative one has the largest as 100, and is null where symmetry forbids the line. Brackets give the direction of the field that is absorbed. Only the main shares of the kinetic energy are given.", "The remaining notes are on the crystal's structure and ground state.", "r²SCAN+U can choose the wrong magnetic order, or give one to a crystal that really has none.", "A U can give moments to a compound with one d electron that really has none, as it does the metal SrVO₃, and VO₂, whose ions really pair."], "caution": "Some of these results are doubtful; see the notes after them.", "values": {"infrared_active_lines": 30, "strongest_line_cm-1": 603, "its_intensity_km_per_mol": 2045, "total_intensity_km_per_mol": 12681, "highest_polar_longitudinal_frequency_cm-1": 958, "lines": [{"frequency_cm-1": 61, "symmetry": "Bu (⊥ b)", "relative_intensity": 2, "raman_active": false, "kinetic_energy": "Ga 49%, O 38%"}, {"frequency_cm-1": 78, "symmetry": "Au (∥ b)", "relative_intensity": 0, "raman_active": false, "kinetic_energy": "O 71%, Ga 21%"}, {"frequency_cm-1": 83, "symmetry": "Ag", "relative_intensity": null, "raman_active": true, "kinetic_energy": "O 76%, V 21%"}, {"frequency_cm-1": 103, "symmetry": "Bg", "relative_intensity": null, "raman_active": true, "kinetic_energy": "O 40%, V 33%, Ga 26%"}, {"frequency_cm-1": 105, "symmetry": "Bg", "relative_intensity": null, "raman_active": true, "kinetic_energy": "O 50%, V 39%"}, {"frequency_cm-1": 116, "symmetry": "Au (∥ b)", "relative_intensity": 0, "raman_active": false, "kinetic_energy": "Ga 64%, O 35%"}, {"frequency_cm-1": 137, "symmetry": "Bu (⊥ b)", "relative_intensity": 4, "raman_active": false, "kinetic_energy": "V 41%, O 36%, Ga 24%"}, {"frequency_cm-1": 154, "symmetry": "Ag", "relative_intensity": null, "raman_active": true, "kinetic_energy": "Ga 89%"}, {"frequency_cm-1": 164, "symmetry": "Bu (⊥ b)", "relative_intensity": 30, "raman_active": false, "kinetic_energy": "O 80%"}, {"frequency_cm-1": 164, "symmetry": "Bg", "relative_intensity": null, "raman_active": true, "kinetic_energy": "Ga 65%, O 18%, V 17%"}, {"frequency_cm-1": 171, "symmetry": "Ag", "relative_intensity": null, "raman_active": true, "kinetic_energy": "Ga 57%, O 27%, V 17%"}, {"frequency_cm-1": 180, "symmetry": "Bg", "relative_intensity": null, "raman_active": true, "kinetic_energy": "O 48%, Ga 32%, V 20%"}, {"frequency_cm-1": 186, "symmetry": "Au (∥ b)", "relative_intensity": 0, "raman_active": false, "kinetic_energy": "Ga 49%, O 42%"}, {"frequency_cm-1": 193, "symmetry": "Bu (⊥ b)", "relative_intensity": 6, "raman_active": false, "kinetic_energy": "O 56%, Ga 25%, V 19%"}, {"frequency_cm-1": 196, "symmetry": "Ag", "relative_intensity": null, "raman_active": true, "kinetic_energy": "O 73%"}, {"frequency_cm-1": 200, "symmetry": "Bg", "relative_intensity": null, "raman_active": true, "kinetic_energy": "O 48%, Ga 28%, V 24%"}, {"frequency_cm-1": 212, "symmetry": "Ag", "relative_intensity": null, "raman_active": true, "kinetic_energy": "Ga 38%, O 36%, V 26%"}, {"frequency_cm-1": 222, "symmetry": "Au (∥ b)", "relative_intensity": 19, "raman_active": false, "kinetic_energy": "O 69%, Ga 28%"}, {"frequency_cm-1": 232, "symmetry": "Bu (⊥ b)", "relative_intensity": 4, "raman_active": false, "kinetic_energy": "O 81%"}, {"frequency_cm-1": 245, "symmetry": "Bg", "relative_intensity": null, "raman_active": true, "kinetic_energy": "O 84%"}, {"frequency_cm-1": 275, "symmetry": "Bu (⊥ b)", "relative_intensity": 9, "raman_active": false, "kinetic_energy": "O 60%, Ga 21%, V 19%"}, {"frequency_cm-1": 282, "symmetry": "Bg", "relative_intensity": null, "raman_active": true, "kinetic_energy": "Ga 73%, O 26%"}, {"frequency_cm-1": 296, "symmetry": "Au (∥ b)", "relative_intensity": 0, "raman_active": false, "kinetic_energy": "V 50%, O 30%, Ga 19%"}, {"frequency_cm-1": 308, "symmetry": "Ag", "relative_intensity": null, "raman_active": true, "kinetic_energy": "O 76%, Ga 21%"}, {"frequency_cm-1": 317, "symmetry": "Bg", "relative_intensity": null, "raman_active": true, "kinetic_energy": "O 73%, V 22%"}, {"frequency_cm-1": 321, "symmetry": "Au (∥ b)", "relative_intensity": 0, "raman_active": false, "kinetic_energy": "O 75%, V 19%"}, {"frequency_cm-1": 335, "symmetry": "Ag", "relative_intensity": null, "raman_active": true, "kinetic_energy": "O 70%, V 23%"}, {"frequency_cm-1": 335, "symmetry": "Bu (⊥ b)", "relative_intensity": 17, "raman_active": false, "kinetic_energy": "O 63%, Ga 20%, V 17%"}, {"frequency_cm-1": 337, "symmetry": "Ag", "relative_intensity": null, "raman_active": true, "kinetic_energy": "O 67%, Ga 18%"}, {"frequency_cm-1": 348, "symmetry": "Bg", "relative_intensity": null, "raman_active": true, "kinetic_energy": "O 50%, V 42%"}, {"frequency_cm-1": 352, "symmetry": "Au (∥ b)", "relative_intensity": 0, "raman_active": false, "kinetic_energy": "O 64%, V 23%"}, {"frequency_cm-1": 366, "symmetry": "Ag", "relative_intensity": null, "raman_active": true, "kinetic_energy": "V 52%, O 25%, Ga 23%"}, {"frequency_cm-1": 373, "symmetry": "Bg", "relative_intensity": null, "raman_active": true, "kinetic_energy": "O 85%"}, {"frequency_cm-1": 379, "symmetry": "Au (∥ b)", "relative_intensity": 5, "raman_active": false, "kinetic_energy": "O 63%, V 21%, Ga 16%"}, {"frequency_cm-1": 381, "symmetry": "Bu (⊥ b)", "relative_intensity": 13, "raman_active": false, "kinetic_energy": "O 72%"}, {"frequency_cm-1": 388, "symmetry": "Bg", "relative_intensity": null, "raman_active": true, "kinetic_energy": "O 71%, V 21%", "motion": "stretches Ga–O"}, {"frequency_cm-1": 407, "symmetry": "Ag", "relative_intensity": null, "raman_active": true, "kinetic_energy": "O 68%, V 32%"}, {"frequency_cm-1": 411, "symmetry": "Au (∥ b)", "relative_intensity": 15, "raman_active": false, "kinetic_energy": "O 62%, V 35%"}, {"frequency_cm-1": 425, "symmetry": "Bu (⊥ b)", "relative_intensity": 59, "raman_active": false, "kinetic_energy": "O 62%, V 23%, Ga 15%", "motion": "stretches Ga–O"}, {"frequency_cm-1": 441, "symmetry": "Au (∥ b)", "relative_intensity": 5, "raman_active": false, "kinetic_energy": "O 53%, V 29%, Ga 18%", "motion": "stretches Ga–O"}, {"frequency_cm-1": 462, "symmetry": "Ag", "relative_intensity": null, "raman_active": true, "kinetic_energy": "O 47%, V 45%"}, {"frequency_cm-1": 468, "symmetry": "Au (∥ b)", "relative_intensity": 5, "raman_active": false, "kinetic_energy": "O 62%, V 28%"}, {"frequency_cm-1": 480, "symmetry": "Bu (⊥ b)", "relative_intensity": 0, "raman_active": false, "kinetic_energy": "O 57%, Ga 23%, V 20%", "motion": "stretches Ga–O"}, {"frequency_cm-1": 487, "symmetry": "Bg", "relative_intensity": null, "raman_active": true, "kinetic_energy": "O 59%, Ga 23%, V 18%"}, {"frequency_cm-1": 491, "symmetry": "Ag", "relative_intensity": null, "raman_active": true, "kinetic_energy": "O 66%, Ga 17%, V 17%"}, {"frequency_cm-1": 538, "symmetry": "Bu (⊥ b)", "relative_intensity": 41, "raman_active": false, "kinetic_energy": "O 82%, V 16%", "motion": "stretches Ga–O and V–O"}, {"frequency_cm-1": 545, "symmetry": "Bu (⊥ b)", "relative_intensity": 75, "raman_active": false, "kinetic_energy": "O 85%", "motion": "stretches V–O and Ga–O"}, {"frequency_cm-1": 559, "symmetry": "Bg", "relative_intensity": null, "raman_active": true, "kinetic_energy": "O 95%", "motion": "stretches Ga–O"}, {"frequency_cm-1": 575, "symmetry": "Au (∥ b)", "relative_intensity": 40, "raman_active": false, "kinetic_energy": "O 81%, V 17%", "motion": "stretches Ga–O"}, {"frequency_cm-1": 578, "symmetry": "Ag", "relative_intensity": null, "raman_active": true, "kinetic_energy": "O 88%", "motion": "stretches Ga–O"}, {"frequency_cm-1": 603, "symmetry": "Bu (⊥ b)", "relative_intensity": 100, "raman_active": false, "kinetic_energy": "O 90%", "motion": "stretches V–O"}, {"frequency_cm-1": 603, "symmetry": "Au (∥ b)", "relative_intensity": 13, "raman_active": false, "kinetic_energy": "O 84%", "motion": "stretches V–O and Ga–O"}, {"frequency_cm-1": 630, "symmetry": "Bg", "relative_intensity": null, "raman_active": true, "kinetic_energy": "O 94%", "motion": "stretches V–O"}, {"frequency_cm-1": 697, "symmetry": "Bu (⊥ b)", "relative_intensity": 10, "raman_active": false, "kinetic_energy": "O 89%", "motion": "stretches V–O"}, {"frequency_cm-1": 702, "symmetry": "Ag", "relative_intensity": null, "raman_active": true, "kinetic_energy": "O 91%", "motion": "stretches V–O and Ga–O"}, {"frequency_cm-1": 708, "symmetry": "Au (∥ b)", "relative_intensity": 55, "raman_active": false, "kinetic_energy": "O 88%", "motion": "stretches Ga–O and V–O"}, {"frequency_cm-1": 710, "symmetry": "Bg", "relative_intensity": null, "raman_active": true, "kinetic_energy": "O 91%", "motion": "stretches V–O"}, {"frequency_cm-1": 775, "symmetry": "Ag", "relative_intensity": null, "raman_active": true, "kinetic_energy": "O 88%", "motion": "stretches V–O and Ga–O"}, {"frequency_cm-1": 782, "symmetry": "Bu (⊥ b)", "relative_intensity": 48, "raman_active": false, "kinetic_energy": "O 84%, V 15%", "motion": "stretches V–O and Ga–O"}, {"frequency_cm-1": 787, "symmetry": "Bg", "relative_intensity": null, "raman_active": true, "kinetic_energy": "O 85%, V 15%", "motion": "stretches V–O"}, {"frequency_cm-1": 855, "symmetry": "Au (∥ b)", "relative_intensity": 43, "raman_active": false, "kinetic_energy": "O 89%", "motion": "stretches V–O and Ga–O"}, {"frequency_cm-1": 867, "symmetry": "Ag", "relative_intensity": null, "raman_active": true, "kinetic_energy": "O 93%", "motion": "stretches V–O and Ga–O"}, {"frequency_cm-1": 890, "symmetry": "Bg", "relative_intensity": null, "raman_active": true, "kinetic_energy": "O 84%, V 16%", "motion": "stretches V–O"}]}, "structure": {"cell": {"a": 6.426, "b": 8.319, "c": 10.155, "beta": 105.02}, "sites": [["Ga", "8f", 0.0394, 0.1777, 0.4899], ["V", "8f", 0.2394, 0.4756, 0.1973], ["O", "4e", 0, 0.4998, 0.25], ["O", "8f", 0.053, 0.0263, 0.6313], ["O", "8f", 0.1882, 0.2969, 0.1085], ["O", "8f", 0.2231, 0.3423, 0.5915]], "relaxed_in": "r²SCAN+U (U = 1 eV on V)", "starting_structure": "a calculated one from the Alexandria database"}, "ground_state": {"method": "r²SCAN+U", "program": "dft", "energy_above_hull_meV_per_atom": 77, "magnetic_order": "ferromagnetic", "kind_of_order_is_decided_in_this_method": false}, "notes_on_the_results": {"notes": ["For one entry of the Born tensor of the site O1, r²SCAN+U gives 1.12 e and HSE06 gives −3.44 e. So large a difference is rare in our runs, and either calculation's Born charges may be far off, as may any figure that rests on them.", "The Born charges, as means over directions and each element's atoms, are 3.56 for Ga, 3.74 for V and −2.08 for O. A line's dipole needn't follow from the mean Born charges, since their principal values run from 2.74 to 4.17 for Ga, from 2.19 to 5.00 for V and from −4.93 to 1.35 for O.", "The remaining notes are on the crystal's structure and ground state.", "The magnetic order is undecided, since the lowest states are too close to rank with confidence.", "The gap depends on the order: in r²SCAN+U and on the same k-points, another state, with opposed spins and no net moment, has a gap that is 0.25 eV wider."]}, "run_times": {"this_property": ["r²SCAN+U finite-difference Γ-point phonons with their ground state (22 atoms, 96 k-points, spin-polarised): 25 min on 16 vCPUs (AMD EPYC).", "r²SCAN+U single point with Berry-phase polarisation, 35 runs (22 atoms, 196 k-points, spin-polarised): 2.5 to 6.1 min each on 16 vCPUs (AMD EPYC), summing to 2.6 h.", "HSE06 single point (22 atoms, 32 k-points, spin-polarised): 4.7 min on 16 vCPUs (AMD EPYC).", "HSE06 DFPT permittivity and Born charges with their ground state (22 atoms, 32 k-points, spin-polarised): 51 min on 32 vCPUs (AMD EPYC).", "Together these used 77 vCPU-hours."]}}